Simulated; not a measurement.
{"formula": "Mg2CdZnSe4", "space_group": "I-42m", "property": "Bader charges", "method": {"name": "r²SCAN+rVV10, with Bader's analysis of the density", "program": "our DFT code", "known_error": "In our tests on over 100 crystals, our DFT code's and VASP's mean charges of an element differed by 0.01 e in the median, and by about 0.3 e at most, in perchlorates, where our DFT code's match a calculation with all the electrons."}, "notes": ["A Bader charge is not an oxidation state: in a salt it's usually smaller, and in an alloy it also counts how the atoms share the space.", "Our own script averages the atoms' charges, and gives any maximum of the density on a bond between two like atoms of a non-metal or metalloid to those atoms.", "The remaining notes are on the crystal's structure and ground state.", "The gap in r²SCAN+rVV10 is typically 20 to 30% too narrow, by our tests."], "values": {"mean_charges_e": {"Mg": 1.65, "Cd": 0.81, "Zn": 0.84, "Se": -1.24}, "mean_basin_volumes_Å3": {"Mg": 6.8, "Cd": 21.9, "Zn": 14.7, "Se": 38.7}}, "structure": {"cell": {"a": 5.917, "c": 11.71}, "sites": [["Mg", "4d", 0, 0.5, 0.25], ["Cd", "2a", 0, 0, 0], ["Zn", "2b", 0, 0, 0.5], ["Se", "8i", 0.2359, 0.2359, 0.3755]], "relaxed_in": "r²SCAN+rVV10", "starting_structure": "a calculated one from the Alexandria database"}, "ground_state": {"method": "r²SCAN+rVV10", "program": "our DFT code", "energy_above_hull_meV_per_atom": 20, "magnetic_order": "none"}, "run_times": {"this_property": ["Our DFT code, r²SCAN+rVV10 single point with Bader charges (8 atoms, 200 k-points): 38 s on 4 vCPUs (AMD EPYC)."]}}